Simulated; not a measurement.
{"formula": "LaAg4ZnAl2", "space_group": "R-3m", "property": "optical response and colour of a metal", "method": {"name": "r²SCAN", "program": "dft", "known_error": "In our tests on 21 metals, its reflectance near 633 nm missed the measured one by 4 percentage points in the median, but by 19 to 28 in copper, TiN and AuAl₂, and in an earlier test by 38 in VN."}, "notes": ["The spectrum is that of independent particles, without local fields or spin–orbit coupling. The free electrons' damping isn't calculated, but taken as 0.1 eV. The transitions between bands are smeared by 0.1 eV, and their lifetimes, which would smooth peaks and dips, are left out.", "A reflectance is a flat surface's at normal incidence, and the colour is that of its mirror reflection in daylight. They and ε are means over polarisations. The film is free-standing and has that mean ε, and the sunlight is AM1.5G. The sphere is far smaller than the wavelength, and a value for a range is a mean over photon energy. The dip is the lowest clear local minimum from 390 to 750 nm, and its place is only rough.", "r²SCAN puts the filled d bands of Ag too high, so any transitions from them begin too low, in a true metal by some tenths of an eV. r²SCAN misplaces the f levels of La, so the transitions from or to them are unreliable.", "The lowest plasmon is taken as the first energy at which ε₁ rises through zero with an ε₂ under 2, or under 5 if that zero is sharp. The strongest peak of energy loss can lie far higher. Over 8 eV ε₁ often grazes zero, so the plasmon can be many eV wide, and another zero could have counted. Its energy hasn't been tested against measurement."], "structure": {"cell": {"a": 4.455, "c": 27.35}, "sites": [["La", "3a", 0, 0, 0], ["Ag", "6c", 0, 0, 0.1356], ["Ag", "6c", 0, 0, 0.4055], ["Zn", "3b", 0, 0, 0.5], ["Al", "6c", 0, 0, 0.243]], "relaxed_in": "r²SCAN", "starting_structure": "a calculated one from the Alexandria database"}, "values": {"unscreened_plasma_energy_of_free_electrons_eV": 5.12, "least_unscreened_plasma_energy_over_polarisations_eV": 3.55, "polarisation_of_plasmon_and_onset": "across c", "lowest_plasmon_eV": 11.54, "interband_onset_eV": null, "reflectance_percent": {"450 nm": 51, "550 nm": 60, "633 nm": 59, "650 nm": 62}, "permittivity_at_633_nm": {"ε1": -6.7, "ε2": 13}, "dip_in_reflectance": {"wavelength_nm": 420, "reflectance_percent": 50}, "interband_ε2": {"0.5 eV": 78, "0.75 eV": 67, "1 eV": 43, "1.25 eV": 32, "1.5 eV": 18, "2 eV": 13, "3 eV": 11, "5 eV": 5.5}, "plasmonic_quality_−ε1/ε2_at_633_nm": 0.5, "colour_CIELAB": {"L*": 81, "a*": -3, "b*": 6, "C*": 7}, "sunlight_absorbed_by_an_opaque_piece_percent": 32, "daylight_through_a_10_nm_film_percent": 30, "width_of_hyperbolic_range_eV": 0.0, "absorption_of_a_small_sphere_in_water_um2_per_um3": {"400 to 700 nm": 21, "700 to 1350 nm": 3.8}, "mean_interband_ε2_from_800_to_2500_nm": 46}, "ground_state": {"method": "r²SCAN", "program": "dft", "energy_above_hull_meV_per_atom": 113, "magnetic_order": "none"}, "notes_on_the_results": {"notes": ["The free electrons' plasma energy is 5.12 eV (5.8 across c and 3.5 along c). The plasmon is given for light polarised across c, where the crystal conducts best. With the transitions between bands, the lowest plasmon lies at 11.54 eV, where that polarisation's ε₁ rises through zero and ε₂, with the free electrons' part, is 1.1.", "For light polarised across c, the ε₂ of the transitions between bands is already over 1 at 0.3 eV, the lowest energy that is looked at, so no onset is given. A clear window, in which it stays under 1 just above the plasmon, is looked for only where the plasmon lies under 5 eV.", "At 633 nm, depending on the polarisation, it reflects 57% across c and 64% along c, a contrast of 7 points.", "The absorption of a small sphere of it in water has no strong, clear peak between 0.5 and 5 eV, but rises to 95 μm² per μm³ by 5 eV. The sphere's plasmon needs ε₁ near −3.5 and a small ε₂.", "From 0.53 eV to 0.85 eV, ε₁ is negative for one polarisation and positive for another, and that is the widest of several such stretches. But to count as hyperbolic it has to be larger in size than ε₂ in both, and no such range is 0.05 eV wide. Within that stretch it comes nearest at 0.67 eV, where ε is −62 + 82i across c and 11 + 68i along c."]}, "run_times": {"this_property": ["r²SCAN single point with independent-particle optics (8 atoms, 400 k-points, 112 bands, k·p interpolation between the k-points): 63 s on 4 vCPUs (AMD EPYC)."]}}